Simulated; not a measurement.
{"film": "amorphous Ga₂O₃", "defect": "two H in an oxygen vacancy", "method": "Plane-wave PAW DFT in VASP 6.6.1, with the potentials In_d, Ga_d_GW, Zn, O and H, at 450 eV, in a periodic amorphous cell of about 72 metal atoms, made self-consistent at the one k-point (¼, ¼, ¼). Each run begins with a rough one in PBEsol, which in a charged cell gives a BRMIX warning, as it starts from neutral atoms. Every run is a single point at a structure that r²SCAN relaxed in our DFT code, in a cell that a learned potential had quenched. A defect's structure is a minimum from a search about one site. It needn't be the lowest there, nor its charge the stable one. The cell has one defect for about 100 O, and a uniform background cancels any charge. Its O are matched to the perfect film's by the least movement, which also names any vacant site, and a distance from the defect is from the nearest of that site and its H. r²SCAN and LAK are meta-GGAs, and HSE06 is a screened hybrid. A quadrupole coupling, as NMR sees it, is C_Q = eQV_zz/h, where V_zz is the largest principal value in size of the electric field gradient at the nucleus, with the atoms at rest and no spin. η is that tensor's asymmetry, from 0 to 1, and near 1 the sign of C_Q means little. Q is 2.85783 for ²H, −25.58 for ¹⁷O, 772 for ¹¹⁵In, 107 for ⁷¹Ga and 122 for ⁶⁷Zn, in mb (Pyykkö, Mol. Phys. 116, 1328, 2018), the last good to 8%. The cores are frozen, so their polarisation is left out. The atoms described are any H, any hydroxyl's O, the nearest metal to any H on metal and, where electrons are trapped, the nearby metal or pair of metals whose spheres gain most s electrons in r²SCAN. Beside an H, those must also match the metals that hold the electrons in our DFT code. If that leaves no O or no metal, the most changed one is added, which is that within 4 Å whose 1s level the defect moves most, up or down. In, Ga and Zn count as bonded to O within 2.65, 2.35 and 2.5 Å, and to H within 2.45, 2.2 and 2.25, and H to O within 1.3.", "film's_making": "The film is modelled by 8 cubic, periodic and stoichiometric cells of 180 atoms, with no surface and no hydrogen of their own. A learned potential cooled each from a melt, at 10 K/ps from 1,900 to 700 K, at no pressure. r²SCAN relaxed the cells to zero pressure, though a cube keeps a shear stress of about 1 GPa, and aged them: it put a vacancy (neutral, and +2) or a proton at each O, or a hydride beside each metal atom, relaxed, undid that and relaxed again, and kept any form that was over 0.04 eV lower with no O–O or metal–metal bond. A wider search can still find lower ones. A sputtered or ALD film isn't made so, and its structure may differ.", "known_errors": "Against PySCF's r²SCAN with all electrons in 11 small molecules, the gradients at In, Ga and Zn were on average 10 to 12% too small with the usual potentials, and 2 to 4% with semicore ones, which free the next s and p shells. With either they were about 4% too small at O, and 3% too large at H. In four cells of amorphous InGaZnO₄, semicore potentials raised In's by 10%, Ga's by 9% and Zn's by 4%. No value here is corrected for that. In five defects' cells with the usual potentials, a cutoff of 600 eV or four k-points moved an element's in r²SCAN by under 1% on average. No larger cell was tried, and no second code has repeated a film.", "lab_check": "Against seven measured couplings of Zn, Ga and O in crystalline oxides and hydroxides, r²SCAN's median miss was 20%, which misses our bar of 15%, LAK's 20% and HSE06's 18%. r²SCAN's were 20 to 26% too small at three Ga, 43% at the one Zn, and up to 17% too large at three O. With semicore potentials, which we tried afterwards, its median miss was 18%. We found none at In or H, or in a film.", "series": "Quadrupole couplings: pairs of H in oxygen vacancies in amorphous Ga₂O₃", "cell": {"name": "cell 2, site 148", "atoms_with_no_defect": "Ga72 O108", "side_Å": 12.88, "film's_density_g/cm³": 5.26}, "charge": "0", "hydrogen_is": "two H on metals", "metals_about_the_vacant_site_in_the_perfect_film": "Ga3", "atoms_within_4_Å_of_the_defect_or_described_below,_by_their_numbers_in_this_cell,_xyz_in_Å": "the vacant site: -0.36 -0.39 -0.71; H 179: 0.00 0.00 0.00; H 180: -1.12 -1.25 -1.46; Ga 39: -0.78 -1.63 0.16; Ga 19: -0.35 1.43 -0.62; Ga 14: -0.35 -1.98 -3.00; O 148: 0.80 -1.98 1.05; O 144: -2.08 -2.66 -3.14; O 113: -1.41 -3.40 -0.29; O 157: 1.18 -2.15 -1.92; O 150: 1.34 1.46 -1.65; O 95: 1.75 0.58 1.82; O 105: -2.30 1.36 -0.13; Ga 20: 1.87 -0.26 -2.18; Ga 2: -2.76 -3.37 -1.57; O 124: 0.14 2.61 0.71; O 93: 0.43 -0.24 -3.54; O 131: -2.31 -1.22 1.19; O 143: -1.20 1.84 -2.36; Ga 24: 2.61 -0.94 0.89; Ga 0: 0.31 1.62 2.40; O 73: -1.50 1.13 2.36; O 109: 3.13 -0.58 -0.87; Ga 35: -3.05 1.53 -1.74; Ga 58: -3.07 0.56 1.37; O 86: -4.15 0.15 -2.16; O 97: -4.28 -2.56 -0.79; O 79: 0.28 -2.63 -4.66; Ga 23: -0.34 1.57 -4.14", "nuclei": [{"nucleus": "²H of atom 179", "is": "an H on metal", "neighbours_(and_how_many_O_each_metal_has)": "Ga at 1.60 Å (4 O), Ga at 1.81 Å (3 O); nearest O at 2.38 and 2.58 Å; H at 2.22 Å", "C_Q_MHz": {"r²SCAN": 0.089, "LAK": 0.092, "HSE06": 0.091}, "η": {"r²SCAN": 0.13, "LAK": 0.13, "HSE06": 0.13}}, {"nucleus": "²H of atom 180", "is": "an H on metal", "neighbours_(and_how_many_O_each_metal_has)": "Ga at 1.69 Å (3 O), Ga at 1.87 Å (4 O); nearest O at 2.40 and 2.47 Å; H at 2.22 Å", "C_Q_MHz": {"r²SCAN": 0.055, "LAK": 0.057, "HSE06": 0.058}, "η": {"r²SCAN": 0.2, "LAK": 0.19, "HSE06": 0.21}}, {"nucleus": "¹⁷O of atom 97", "is": "the most changed O within 4 Å", "neighbours_(and_how_many_O_each_metal_has)": "Ga at 1.87 Å (4 O), Ga at 1.89 Å (5 O), Ga at 1.89 Å (4 O)", "from_the_defect_Å": 3.48, "in_the_perfect_film": "Ga at 1.85 Å (4 O), Ga at 1.87 Å (4 O), Ga at 1.92 Å (5 O)", "moved_from_there_Å": 0.08, "in_the_perfect_film_in_r²SCAN": {"C_Q_MHz": 7.02, "η": 0.31}, "C_Q_MHz": {"r²SCAN": 6.49, "LAK": 6.13, "HSE06": 6.67}, "η": {"r²SCAN": 0.31, "LAK": 0.31, "HSE06": 0.31}}, {"nucleus": "⁷¹Ga of atom 19", "is": "the nearest metal to an H on metal", "neighbours": "O at 1.84, 1.98, 1.98 and 2.01 Å; H at 1.60 Å; nearest metal Ga at 2.92 Å", "from_the_defect_Å": 1.6, "in_the_perfect_film": "O at 1.83, 1.86, 1.94, 1.99 and 2.02 Å; nearest metal Ga at 2.80 Å", "moved_from_there_Å": 0.24, "in_the_perfect_film_in_r²SCAN": {"C_Q_MHz": -16.5, "η": 0.37}, "C_Q_MHz": {"r²SCAN": 4.6, "LAK": 4.7, "HSE06": 4.6}, "η": {"r²SCAN": 0.71, "LAK": 0.71, "HSE06": 0.79}}, {"nucleus": "⁷¹Ga of atom 39", "is": "the nearest metal to an H on metal", "neighbours": "O at 1.85, 1.89 and 1.93 Å; H at 1.69 and 1.81 Å; nearest metal Ga at 3.15 Å", "from_the_defect_Å": 1.57, "in_the_perfect_film": "O at 1.83, 1.86, 1.88, 2.03 and 2.15 Å; nearest metal Ga at 3.02 Å", "moved_from_there_Å": 0.65, "in_the_perfect_film_in_r²SCAN": {"C_Q_MHz": -21.3, "η": 0.66}, "C_Q_MHz": {"r²SCAN": -13.6, "LAK": -13.7, "HSE06": -14.1}, "η": {"r²SCAN": 0.28, "LAK": 0.28, "HSE06": 0.3}}], "other_atoms_within_4_Å": {"columns": "the atom (and its neighbours), its distance from the defect in Å, C_Q in MHz in the perfect film in r²SCAN, the same here in r²SCAN, LAK and HSE06, and η here in r²SCAN", "rows": ["Ga 14 (4 O and 1 H, was 4 O) 1.87 24.1 25.0 25.0 25.7 0.49", "O 148 (Ga3) 2.38 5.79 5.88 5.43 6.09 0.55", "O 144 (Ga3) 2.40 5.92 5.87 5.43 6.12 0.18", "O 113 (Ga3) 2.47 6.47 5.68 5.32 5.84 0.39", "O 157 (Ga3) 2.51 4.81 4.50 4.33 4.57 0.65", "O 150 (Ga3) 2.58 5.65 6.75 6.44 6.86 0.29", "O 95 (Ga3) 2.59 5.81 6.61 6.21 6.80 0.42", "O 105 (Ga3) 2.67 4.61 4.66 4.31 4.86 0.20", "Ga 20 (5 O) 2.68 20.0 44.4 44.6 45.5 0.37", "Ga 2 (4 O) 2.68 5.4 5.6 5.6 5.8 0.93", "O 124 (Ga3) 2.71 5.90 5.07 4.76 5.24 0.17", "O 93 (Ga4) 2.79 2.99 2.43 2.40 2.49 0.46", "O 131 (Ga3) 2.85 5.65 6.31 5.93 6.48 0.45", "O 143 (Ga4) 2.89 -1.97 -1.62 -1.54 -1.69 0.41", "Ga 24 (5 O) 2.91 -15.4 -12.6 -12.7 -13.1 0.65", "Ga 0 (5 O) 2.91 12.3 17.3 17.3 17.8 0.54", "O 73 (Ga3) 3.01 3.36 4.08 3.72 4.31 0.65", "O 109 (Ga3) 3.30 5.96 5.97 5.62 6.15 0.35", "Ga 35 (4 O) 3.39 35.0 35.0 35.0 36.3 0.33", "Ga 58 (5 O, was 4 O) 3.41 -11.5 20.0 20.1 20.6 0.24", "O 86 (Ga3) 3.41 4.39 5.00 4.53 5.28 0.49", "O 79 (Ga3) 3.75 5.94 5.97 5.70 6.10 0.46", "Ga 23 (5 O) 3.94 11.9 -14.1 -14.1 -14.5 0.61"]}, "run_times": ["r²SCAN ground state, with core levels and field gradients, in VASP, 2 runs (180 to 181 atoms): 594 to 827 s each on 16 vCPUs (AMD EPYC).", "LAK ground state, with core levels and field gradients, in VASP (181 atoms): 715 s on 16 vCPUs (Intel Xeon).", "HSE06 ground state, with core levels and field gradients, in VASP (181 atoms): 3,119 s on 16 vCPUs (AMD EPYC)."]}